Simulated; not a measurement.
{"formula": "KEuP3O9", "space_group": "P-6c2", "property": "relaxed structure and formation energy", "method": {"name": "r²SCAN", "program": "dft", "known_error": "On oxides and halides in our tests, it missed measured formation enthalpies by 0.07 eV per atom and volumes by 1% on average. Its competing phases and elements may have used any of our builds. Put on one zero, their energies agreed within 0.13 meV per atom in nine of ten, but about one magnetic run in fifty ended in another state."}, "notes": ["A learned potential took the relaxation's first steps, and DFT finished it. No distortion of lower symmetry was looked for, except any that an order of spins or orbitals brings, so the crystal may be unstable against one.", "The hull is built from a list of measured and predicted phases of these elements, in the same method. Most of those were relaxed by a learned potential and then loosely by DFT, which in a few left the potential's cell as it was.", "A label such as O1 counts that element's sites, in the structure's order.", "The formation energy is relative to bcc K, distorted bcc Eu (antiferromagnetic in r²SCAN), black P (measured enthalpies usually start from red P or else from white P, which lies higher) and O₂ molecules.", "Our list of phases has no other structure of this formula, so none was compared.", "r²SCAN can make the volume of a compound of divalent Eu 5% too small.", "r²SCAN can choose the wrong magnetic order, or give one to a crystal that really has none."], "caution": "Some of these results are doubtful; see the notes after them.", "values": {"formation_energy_eV_per_atom": -2.592, "energy_above_hull_meV_per_atom": 38, "cohesive_energy_eV_per_atom": 5.36, "band_gap_eV": 0.39, "gap_is_direct": true, "least_direct_gap_eV": 0.39, "density_g_per_cm3": 3.19, "volume_Å3_per_atom": 15.91, "magnetic_order": "ferromagnetic", "kind_of_order_is_decided_in_this_method": false, "net_moment_μB_per_formula_unit": 7.0, "dimensions_of_bonding": 3, "is_polar": false, "nearest_neighbours_Å": {"P–O": 1.49, "Eu–O": 2.49, "K–O": 2.78}, "neighbours": {"K": "6 O at 2.78 Å [KO₆ octahedron, angles 76 to 97°]", "Eu": "6 O at 2.49 Å [EuO₆ octahedron]", "P": "4 O (2 at 1.49 and 2 at 1.60 Å)", "O1": "2 P at 1.60 Å (137° apart)", "O2": "1 P at 1.49 Å, 1 Eu at 2.49 Å and 1 K at 2.78 Å"}, "lowest_mixture_of_other_formulas": [{"formula": "Eu2P3O10", "space_group": "Cm", "share_of_atoms": 0.402, "formation_energy_eV_per_atom": -2.863, "structure_is_by_analogy": true}, {"formula": "KEuP4O12", "space_group": "P2_1", "share_of_atoms": 0.321, "formation_energy_eV_per_atom": -2.558, "structure_is_from": "the Materials Project"}, {"formula": "KPO3", "space_group": "P2_1/c", "share_of_atoms": 0.268, "formation_energy_eV_per_atom": -2.45, "structure_is_from": "the Materials Project"}, {"formula": "P", "share_of_atoms": 0.009}], "energy_above_that_mixture_meV_per_atom": 38}, "structure": {"cell": {"a": 6.933, "c": 10.7}, "sites": [["K", "2a", 0, 0, 0], ["Eu", "2c", "1/3", "2/3", 0], ["P", "6k", 0.4304, 0.0746, 0.25], ["O", "6k", 0.449, 0.3142, 0.25], ["O", "12l", 0.0401, 0.3649, 0.1306]], "relaxed_in": "r²SCAN", "before_relaxation": {"source": "a guess, made by putting other elements into another crystal's structure, and relaxing or resizing it with learned potentials", "space_group": "P-6c2", "cell": {"a": 6.914, "c": 10.57}, "sites": [["K", "2a", 0, 0, 0], ["Eu", "2c", "1/3", "2/3", 0], ["P", "6k", 0.433, 0.0731, 0.25], ["O", "6k", 0.4476, 0.3105, 0.25], ["O", "12l", 0.0425, 0.3708, 0.1295]]}}, "notes_on_the_results": {"notes": ["The lowest orders that were compared lie within 1 meV per magnetic atom of each other, so in this method the crystal would order only below about 10 K, if at all, unless other pairs of spins couple more strongly.", "Through its 6 O, Eu shares corners with 6 P. Through its 4 O, P shares corners with 2 Eu and 2 P (P–O–P 137°). That count leaves out K.", "The relaxed crystal is itself among the listed phases, one built by analogy with a form of KCaP₃O₉.", "Going by its formulas, the lowest mixture of competing phases holds more trivalent Eu than the crystal does. r²SCAN binds that ion too weakly, and so puts the crystal too low against that mixture.", "The magnetic order is undecided, since the lowest states are too close to rank with confidence.", "The gap depends on the order: in r²SCAN and on the same k-points, another state, with opposed spins and no net moment, has a gap that is 0.07 eV wider.", "The band gap is direct, at Γ. Both edges of the gap belong to the majority spin. The valence bands are as high at K, to within 0.01 eV. r²SCAN puts europium's filled 4f states too high, so the real gap may be much wider than r²SCAN's."]}, "run_times": {"relaxation_and_ground_state": ["The learned potential PET-OMat, first guess at the structure, which DFT may not use (28 atoms): 20 s on 4 vCPUs (AMD EPYC).", "r²SCAN single point (28 atoms, 48 k-points, spin-polarised): 38 s on 4 vCPUs (Intel Xeon).", "r²SCAN single point, 13 runs (spin-polarised): from 9 s (28 atoms, 75 k-points, light settings) to 2.1 min (56 atoms, 72 k-points, light settings) on 16 vCPUs, summing to 8.4 min.", "r²SCAN relaxation (28 atoms, 108 k-points, spin-polarised, 6 steps): 80 s on 16 vCPUs (Intel Xeon).", "r²SCAN single point with band energies, 2 runs (28 atoms, 108 k-points, spin-polarised): 21 s (bands at 12 k-points) and 91 s (bands at 49 k-points) on 16 vCPUs.", "Together these used 3.2 vCPU-hours."]}}